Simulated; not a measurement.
{"formula": "AlPO4·2H2O", "space_group": "P2_1/c", "property": "surface energy and band edges", "of": {"face": "(0 0 1)", "termination": "half a plane of H, with O at 0.16 Å beneath it as cut"}, "method": {"name": "r²SCAN on a slab, with HSE06 for the band edges that are marked so", "program": "dft", "known_error": "In our tests on ten faces, ionisation energies were on average 0.4 eV off in HSE06 and 0.8 in r²SCAN, and up to 1.1 and 1.7 too low (MgO), and seven faces' affinities 0.3 and 0.4 eV off on average, and up to 0.9 and 1.2; the surface energy is untested."}, "notes": ["The band edges are the crystal's own, and leave out the face's states in the gap.", "The cut leaves half of one plane on each side, and a face that ends in a whole plane can have very different values.", "The cut breaks 4.0 Al–O (1.86 Å) and 4.0 H–O (0.98 Å) bonds per nm², for the two new faces together.", "The slab is bare and stoichiometric. A learned potential (PET-OMat) chose its cut and starting positions, from which r²SCAN relaxed it, with its middle held. A reconstruction may have been missed.", "The remaining notes are on the crystal's structure and ground state.", "The gap in r²SCAN is typically 20 to 30% too narrow, by our tests."], "caution": "Some of these results are doubtful; see the notes after them.", "structure": {"cell": {"a": 5.167, "b": 9.56, "c": 9.816, "beta": 121}, "sites": [["Al", "4e", 0.102, 0.1769, 0.1971], ["H", "4e", 0.1158, 0.04, 0.7721], ["H", "4e", 0.2944, 0.1657, 0.5004], ["H", "4e", 0.394, 0.5638, 0.322], ["H", "4e", 0.4364, 0.6698, 0.0292], ["P", "4e", 0.2733, 0.6446, 0.682], ["O", "4e", 0.09, 0.6754, 0.7625], ["O", "4e", 0.1296, 0.7163, 0.5193], ["O", "4e", 0.189, 0.557, 0.3044], ["O", "4e", 0.2837, 0.0155, 0.1674], ["O", "4e", 0.3522, 0.1422, 0.4228], ["O", "4e", 0.4053, 0.2027, 0.7124]], "relaxed_in": "r²SCAN", "starting_structure": "a measured one from the Crystallography Open Database", "slab": {"atoms": 144, "thickness_A": 25.2, "surface_cell": {"a": 5.17, "b": 9.56, "gamma": 90.0}}}, "values": {"surface_energy_J_per_m2": 0.44, "ionisation_energy_eV": 8.17, "electron_affinity_eV": 1.78, "ionisation_energy_hse06_eV": 9.04, "electron_affinity_hse06_eV": 1.43, "gap_at_face_eV": 5.81, "filled_surface_states_above_valence_top_eV": 0.58, "tensile_surface_stress_averaged_over_directions_N_per_m": 1.1, "outer_atoms_move_out_from_slab_middle_A": {"H": -0.08}}, "ground_state": {"method": "r²SCAN", "program": "dft", "energy_above_hull_meV_per_atom": 0, "magnetic_order": "none"}, "notes_on_the_results": {"notes": ["Relaxing forms new H–O bonds of 0.97 Å in place of severed ones.", "It moves H atoms by up to 4.1 Å, so the values are of a face that has rearranged, and may no longer end as it was cut.", "The gap is wider than any in our tests, so the band edges may be off by more than in those.", "Another cut of this face gives 0.44 J/m²."]}, "run_times": {"this_property": ["The learned potential PET-OMat, first guess at the structure, which DFT may not use (48 atoms): 29 s on 4 vCPUs (AMD EPYC).", "The learned potential PET-OMat, screening and relaxations of candidate slabs, 5 runs: from 9 s (at most 128 atoms) to 29 min (at most 200 atoms, 10 faces) on 16 vCPUs (AMD EPYC), summing to 52 min.", "r²SCAN relaxation in a fixed cell, 8 runs (cell with vacuum): from 28 s (96 atoms, 8 k-points, 8 steps) to 2.2 min (144 atoms, 8 k-points, 8 steps) on 16 vCPUs, summing to 8.0 min.", "r²SCAN single point, 15 runs: from 5 s (48 atoms, 36 k-points) to 2.8 min (192 atoms, 9 k-points, cell with vacuum) on 16 vCPUs, summing to 8.9 min.", "r²SCAN single point with band energies, 5 runs: from 14 s (48 atoms, 24 k-points, bands at 1 k-point) to 1.8 min (192 atoms, 9 k-points, bands at 14 k-points, cell with vacuum) on 16 vCPUs, summing to 6.0 min.", "r²SCAN single point with band energies (48 atoms, 12 k-points, bands at 1 k-point): 15 s on 4 vCPUs (AMD EPYC).", "HSE06 single point, 5 runs: from 13 s (48 atoms, 12 k-points) to 5.0 min (144 atoms, 4 k-points, cell with vacuum) on 16 vCPUs, summing to 10 min.", "Together these used 23 vCPU-hours.", "These runs were for 4 cuts of its faces together."]}}